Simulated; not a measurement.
{"formula": "La6Cu5Au", "space_group": "Immm", "property": "Bader charges", "method": {"name": "r²SCAN, with Bader's analysis of the density", "program": "our DFT code", "known_error": "In our tests on over 100 crystals, our DFT code's and VASP's mean charges of an element differed by 0.01 e in the median, and by about 0.3 e at most, in perchlorates, where our DFT code's match a calculation with all the electrons."}, "notes": ["Sites are numbered by element in the order of the structure's list, and are given only where an element's atoms differ by 0.05 e or more.", "A Bader charge is not an oxidation state: in a salt it's usually smaller, and in an alloy it also counts how the atoms share the space.", "Our own script averages the atoms' charges, and gives any maximum of the density on a bond between two like atoms of a non-metal or metalloid to those atoms.", "Electrons between the atoms, as in an electride, count as an atom's unless the density has a maximum there.", "The values leave out spin–orbit coupling."], "structure": {"cell": {"a": 5.187, "b": 7.355, "c": 15.567}, "sites": [["La", "4g", 0, 0.2438, 0], ["La", "8l", 0, 0.2534, 0.3309], ["Cu", "2b", 0, 0.5, 0.5], ["Cu", "4i", 0, 0, 0.1658], ["Cu", "4j", 0.5, 0, 0.3321], ["Au", "2c", 0.5, 0.5, 0]], "relaxed_in": "r²SCAN", "starting_structure": "a calculated one from the Alexandria database"}, "values": {"mean_charges_e": {"La": 1.26, "Cu": -1.19, "Au": -1.63}, "charges_of_unlike_sites_e": {"Cu1": -1.16, "Cu2": -1.22, "Cu3": -1.16}, "mean_basin_volumes_Å3": {"La": 23.9, "Cu": 24.5, "Au": 31.1}}, "ground_state": {"method": "r²SCAN", "program": "our DFT code", "energy_above_hull_meV_per_atom": 57, "magnetic_order": "none"}, "run_times": {"this_property": ["Our DFT code, r²SCAN single point with Bader charges (12 atoms, 320 k-points): 31 s on 16 vCPUs (Intel Xeon)."]}}